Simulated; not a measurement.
{"material": "amorphous SiO₂/largely crystalline HfO₂ with an oxide layer of 50% Ge and 50% Nb", "family": "dipole layers between amorphous silica and largely crystalline hafnia", "design": {"dopant": "Nb", "codopant": "Ge", "share": 50}, "added_cations_1e14_per_cm2": {"Ge": 3.63, "Nb": 3.63}, "method": "Learned potentials made this structure. NEP89 quenched the two films, and PET-MAD relaxed them, and then, with every mass set to 25 u, melted the middle of the stack at 5000 K, held it at 3200 K for 4.5 ps, cooled it to 1400 K in 9 ps and then to 100 K, and relaxed it. r²SCAN at 500 eV (PAW, Γ point, dipole correction) then relaxed it for up to 12 steps, towards 0.12 eV/Å. Atoms tagged 0 stayed where the potentials put them, and those tagged 2 moved as one body. The undoped stacks' and crystalline oxides' values were calculated beforehand in the DFT code, with the same PAW files. A threshold shift is the vacuum step of a blank, which is the same stack with a layer of HfO₂, less this stack's.", "check_against_measurements": "This method missed its check: for six elements, differences between mean shifts were 0.32 V off, where 0.25 was allowed and predicting no change gives 0.44. That supports a large change's direction, and not its size. The other quantities are unchecked. No measured shift was compared for Ge. No measured shift was compared for Nb.", "limits": "There is no silicon channel, gate metal or fixed charge, and the layer was put at the interface by hand. The potentials have no explicit long-range electrostatics. PET-MAD's energies favour large dipoles more than r²SCAN's do, so it probably exaggerates differences between layers. The slab's free faces can set its gap. The melt's height is fixed by an assumed volume for each oxide, which the added thickness mostly repeats.", "note": "This is one small glass. Its step scatters from glass to glass by 0.6 to 1.2 V, depending on the layer, so only the mean of many is a prediction. A state's shares are as the DFT code divides it among the atoms, and another division would give other shares.", "zero_of_the_shifts": "The blank only adds HfO₂ to HfO₂, which should shift nothing, yet its vacuum step lies 0.26 ± 0.05 V from that of the stack with no layer, for an unknown cause. So the zero of these shifts is unsure by about that much, and those from the blank were mostly more negative than the measured ones. This layer's mean shift is negative from the blank and positive from the stack with no layer, so the calculation doesn't show which way it moves a threshold.", "threshold_shift_of_all_cells_V": {"mean": -0.135, "standard_error": 0.064, "cells": 125, "mean_from_the_stack_with_no_layer": 0.124}, "r2SCAN": {"vacuum_step_hafnia_less_silica_eV": -1.837, "slab_gap_eV": 3.619, "highest_filled_state_shares": {"Si": 0.0, "O": 0.95, "Hf": 0.04, "Ge": 0.0, "Nb": 0.0}, "lowest_empty_state_shares": {"Si": 0.0, "O": 0.31, "Hf": 0.05, "Ge": 0.01, "Nb": 0.63}, "threshold_shift_V": 0.986, "largest_force_left_eV_per_angstrom": 0.091, "dopants": {"Ge": {"effective_coordination_number": 4.2, "oxygen_bond_angstrom": 1.765, "share_of_its_oxygens_on_Si": 0.27, "share_of_its_oxygens_on_Hf": 0.47}, "Nb": {"effective_coordination_number": 4.82, "oxygen_bond_angstrom": 1.927, "share_of_its_oxygens_on_Si": 0.16, "share_of_its_oxygens_on_Hf": 0.74}}, "Si_O_Si_bridges": 42, "oxygens_on_one_Si": 12, "O_O_bonds": 0}, "structure_from_the_learned_potentials": {"cell_angstrom": [10.5, 10.5, 30.0], "elements": "Si O Si O O O O O O Si O O O O Si Si O Si O Si O O O O Si O Si Si O O Si O O Si Si Si O O O Si O Si O O O Si Si Si Si O O O O O O O O O O O Si Si O O Si O O Si O O O O O O O Hf Hf O O Hf O O O Hf O O Hf O Hf O O Hf O Hf O O Hf Hf O O Hf O O Hf O O O O Hf Hf Hf O O O O O Hf O Hf O O O O O O O O Hf Hf O O O Hf Hf Hf O O O O O O Hf Hf O O Ge O Nb O O O Ge O Ge Nb O O O Ge O O O Nb O O Nb O O O O", "tags": "00010100001101010001111001111001111101100101001000011001000111011110001111212111112121212121211111221211212122221112212222211211122122121222122211111111111111111111111111", "positions_angstrom": [[9.522, 5.212, 6.711], [1.116, 10.161, 7.922], [8.882, 2.516, 6.704], [10.084, 8.698, 12.79], [2.77, 6.05, 5.879], [7.957, 2.801, 13.123], [8.828, 3.955, 5.927], [6.67, 3.954, 9.277], [2.35, 8.626, 5.997], [1.227, 9.735, 6.332], [9.499, 10.361, 16.619], [5.774, 8.564, 12.911], [7.623, 1.512, 6.437], [4.814, 8.054, 10.53], [9.323, 7.994, 6.651], [3.381, 4.431, 9.433], [2.025, 3.406, 5.616], [4.542, 7.228, 9.162], [2.175, 1.933, 7.667], [2.796, 0.548, 11.416], [8.271, 0.999, 11.052], [0.744, 1.874, 9.8], [2.403, 2.079, 11.782], [5.944, 7.46, 8.343], [6.15, 8.318, 6.963], [4.245, 0.195, 11.972], [8.441, 5.955, 11.366], [10.171, 8.051, 9.759], [2.824, 0.34, 9.793], [8.635, 5.38, 8.079], [1.447, 2.0, 6.21], [7.165, 9.167, 10.667], [6.103, 2.312, 11.227], [7.836, 10.302, 16.595], [10.487, 4.657, 13.077], [1.317, 2.939, 10.932], [1.71, 0.561, 5.489], [4.226, 3.094, 9.698], [1.651, 10.113, 12.035], [3.375, 7.465, 6.447], [9.518, 6.581, 5.869], [7.282, 1.711, 12.15], [7.717, 8.217, 6.543], [4.256, 5.742, 9.758], [3.365, 7.484, 8.072], [2.111, 4.739, 6.592], [1.086, 8.608, 12.163], [8.258, 4.146, 9.054], [6.875, 0.624, 7.603], [3.033, 4.495, 7.888], [9.944, 7.774, 8.157], [7.099, 9.89, 17.941], [0.209, 3.562, 11.902], [5.924, 9.937, 7.056], [8.842, 2.826, 8.302], [9.747, 9.574, 10.091], [4.935, 7.755, 5.992], [0.576, 4.932, 7.091], [10.242, 9.147, 5.963], [1.058, 7.914, 10.653], [8.272, 10.202, 10.076], [5.768, 2.692, 9.699], [5.98, 1.523, 8.596], [9.172, 7.032, 10.454], [6.199, 8.08, 11.408], [8.639, 4.55, 10.56], [6.949, 6.619, 11.562], [1.67, 0.915, 8.819], [10.326, 1.927, 6.332], [8.086, 10.448, 8.449], [2.016, 4.25, 10.27], [2.042, 7.969, 13.346], [8.277, 0.798, 20.871], [1.517, 5.869, 20.876], [1.404, 4.589, 24.507], [9.507, 9.48, 14.498], [8.409, 6.034, 22.976], [7.667, 9.376, 15.282], [0.063, 2.481, 16.565], [10.046, 7.764, 20.275], [10.458, 8.411, 18.31], [2.035, 2.172, 18.224], [6.652, 2.199, 22.501], [9.929, 2.021, 20.423], [1.398, 2.146, 24.444], [10.254, 0.661, 18.99], [3.153, 3.442, 24.083], [3.222, 7.149, 19.063], [6.654, 3.448, 24.087], [6.729, 1.806, 18.933], [4.907, 9.84, 24.503], [6.83, 10.192, 19.894], [10.151, 7.441, 22.486], [3.142, 8.591, 20.434], [8.108, 8.557, 20.11], [0.134, 7.938, 15.446], [1.841, 3.818, 16.628], [8.872, 2.605, 14.862], [6.657, 10.168, 22.69], [8.41, 9.846, 24.501], [3.094, 1.645, 19.931], [3.157, 4.912, 22.691], [2.926, 4.804, 18.078], [6.536, 7.011, 20.045], [10.154, 10.168, 22.68], [2.875, 2.487, 15.546], [3.152, 2.191, 22.495], [5.687, 6.659, 18.245], [4.907, 0.783, 22.981], [10.157, 8.695, 24.069], [1.405, 0.78, 22.968], [10.146, 2.195, 22.489], [10.233, 3.636, 19.319], [7.35, 1.397, 16.258], [8.454, 6.153, 20.875], [8.405, 2.153, 24.453], [4.907, 6.031, 22.98], [2.943, 7.733, 16.038], [3.158, 8.694, 24.073], [6.667, 7.447, 22.494], [3.161, 7.44, 22.491], [3.159, 10.164, 22.683], [4.901, 4.592, 24.511], [1.218, 8.722, 20.709], [5.442, 8.736, 20.27], [1.407, 7.398, 24.439], [5.194, 1.046, 20.809], [3.181, 5.31, 20.043], [6.239, 2.862, 20.569], [8.417, 7.403, 24.451], [6.656, 4.919, 22.698], [2.032, 0.002, 16.495], [8.405, 0.787, 22.975], [1.406, 6.026, 22.972], [3.938, 6.393, 17.076], [4.9, 2.149, 24.457], [7.945, 4.122, 15.978], [4.912, 7.399, 24.45], [8.406, 4.597, 24.508], [10.156, 4.913, 22.687], [4.95, 6.006, 20.874], [6.662, 8.696, 24.079], [10.152, 3.443, 24.079], [1.408, 9.84, 24.494], [0.648, 5.647, 16.459], [8.929, 4.767, 19.73], [1.236, 5.599, 13.435], [0.584, 0.906, 17.385], [6.669, 0.638, 13.216], [9.937, 6.13, 18.96], [8.231, 3.432, 20.779], [5.22, 10.178, 13.299], [1.376, 1.437, 20.89], [6.05, 2.082, 17.319], [10.023, 7.03, 17.174], [5.625, 3.73, 17.229], [4.362, 10.404, 14.803], [3.216, 10.272, 19.48], [3.46, 0.893, 15.931], [10.302, 3.831, 14.442], [2.886, 5.28, 15.549], [9.202, 5.628, 12.758], [6.864, 5.306, 16.889], [9.672, 0.867, 14.239], [4.612, 1.086, 17.282], [1.752, 6.811, 14.86], [7.359, 4.984, 18.907], [5.539, 6.003, 15.842], [4.293, 3.445, 20.143], [8.224, 6.802, 16.881]]}, "structure_after_r2SCAN": {"cell_angstrom": [10.5, 10.5, 30.0], "elements": "Si O Si O O O O O O Si O O O O Si Si O Si O Si O O O O Si O Si Si O O Si O O Si Si Si O O O Si O Si O O O Si Si Si Si O O O O O O O O O O O Si Si O O Si O O Si O O O O O O O Hf Hf O O Hf O O O Hf O O Hf O Hf O O Hf O Hf O O Hf Hf O O Hf O O Hf O O O O Hf Hf Hf O O O O O Hf O Hf O O O O O O O O Hf Hf O O O Hf Hf Hf O O O O O O Hf Hf O O Ge O Nb O O O Ge O Ge Nb O O O Ge O O O Nb O O Nb O O O O", "tags": "00010100001101010001111001111001111101100101001000011001000111011110001111212111112121212121211111221211212122221112212222211211122122121222122211111111111111111111111111", "positions_angstrom": [[9.522, 5.212, 6.711], [1.116, 10.161, 7.922], [8.882, 2.516, 6.704], [10.367, 8.453, 12.712], [2.77, 6.05, 5.879], [8.15, 2.655, 13.115], [8.828, 3.955, 5.927], [6.67, 3.954, 9.277], [2.35, 8.626, 5.997], [1.227, 9.735, 6.332], [9.614, 9.907, 16.446], [5.895, 8.484, 12.829], [7.623, 1.512, 6.437], [4.842, 8.035, 10.529], [9.323, 7.994, 6.651], [3.389, 4.415, 9.434], [2.025, 3.406, 5.616], [4.542, 7.228, 9.162], [2.175, 1.933, 7.667], [2.92, 0.508, 11.35], [8.305, 0.91, 11.037], [0.742, 1.83, 9.811], [2.448, 2.006, 11.765], [5.944, 7.46, 8.343], [6.15, 8.318, 6.963], [4.426, 0.207, 11.785], [8.514, 5.872, 11.374], [10.255, 7.996, 9.75], [2.868, 0.341, 9.734], [8.635, 5.38, 8.079], [1.447, 2.0, 6.21], [7.236, 9.071, 10.592], [6.202, 2.327, 11.233], [7.961, 9.823, 16.459], [10.457, 4.507, 13.069], [1.35, 2.873, 10.933], [1.71, 0.561, 5.489], [4.253, 3.094, 9.724], [1.88, 9.986, 12.02], [3.375, 7.465, 6.447], [9.518, 6.581, 5.869], [7.357, 1.654, 12.136], [7.717, 8.217, 6.543], [4.242, 5.743, 9.761], [3.365, 7.484, 8.072], [2.111, 4.739, 6.592], [1.338, 8.471, 12.046], [8.258, 4.146, 9.054], [6.875, 0.624, 7.603], [3.033, 4.495, 7.888], [9.944, 7.774, 8.157], [7.228, 9.273, 17.767], [0.21, 3.438, 11.895], [5.924, 9.937, 7.056], [8.842, 2.826, 8.302], [9.798, 9.507, 10.101], [4.935, 7.755, 5.992], [0.576, 4.932, 7.091], [10.242, 9.147, 5.963], [1.231, 7.892, 10.498], [8.324, 10.138, 10.043], [5.794, 2.684, 9.713], [5.98, 1.523, 8.596], [9.377, 6.924, 10.542], [6.272, 7.997, 11.33], [8.698, 4.485, 10.549], [7.026, 6.547, 11.468], [1.67, 0.915, 8.819], [10.326, 1.927, 6.332], [8.086, 10.448, 8.449], [2.03, 4.199, 10.283], [2.348, 7.768, 13.164], [8.201, 0.043, 20.748], [1.574, 4.975, 20.723], [1.352, 3.734, 24.389], [9.654, 9.193, 14.39], [8.357, 5.178, 22.859], [7.792, 8.989, 15.077], [0.18, 2.12, 16.447], [9.978, 7.038, 20.172], [10.36, 7.896, 18.303], [2.076, 1.362, 18.34], [6.6, 1.343, 22.383], [9.85, 1.304, 20.312], [1.346, 1.29, 24.326], [10.093, 0.152, 18.75], [3.101, 2.586, 23.966], [3.191, 6.397, 18.888], [6.602, 2.593, 23.97], [6.613, 1.112, 18.816], [4.855, 8.984, 24.386], [6.798, 9.442, 19.709], [10.099, 6.586, 22.368], [3.126, 7.756, 20.338], [8.03, 7.807, 20.01], [0.247, 7.627, 15.349], [1.794, 3.57, 16.032], [9.054, 2.262, 14.822], [6.605, 9.313, 22.572], [8.358, 8.99, 24.384], [3.069, 0.806, 20.014], [3.105, 4.057, 22.574], [2.908, 4.15, 17.68], [6.499, 6.242, 19.952], [10.102, 9.312, 22.562], [2.914, 2.075, 15.384], [3.1, 1.336, 22.378], [5.66, 6.018, 18.103], [4.855, -0.073, 22.864], [10.105, 7.839, 23.952], [1.353, -0.076, 22.851], [10.094, 1.34, 22.372], [10.268, 2.983, 19.32], [7.468, 0.923, 16.197], [8.458, 5.391, 20.776], [8.353, 1.298, 24.335], [4.855, 5.175, 22.862], [3.085, 7.367, 15.995], [3.107, 7.838, 23.956], [6.615, 6.591, 22.377], [3.109, 6.584, 22.373], [3.107, 9.309, 22.565], [4.849, 3.736, 24.394], [1.209, 7.858, 20.641], [5.416, 7.974, 20.12], [1.355, 6.542, 24.321], [5.15, 0.244, 20.72], [3.146, 4.495, 19.726], [6.172, 2.086, 20.487], [8.365, 6.547, 24.334], [6.604, 4.063, 22.58], [1.981, -0.407, 16.223], [8.353, -0.069, 22.857], [1.354, 5.17, 22.855], [3.96, 5.849, 16.891], [4.848, 1.293, 24.339], [8.096, 3.644, 15.964], [4.86, 6.543, 24.332], [8.354, 3.741, 24.39], [10.104, 4.057, 22.57], [4.886, 5.206, 20.713], [6.61, 7.84, 23.962], [10.101, 2.587, 23.962], [1.356, 8.984, 24.376], [0.799, 5.397, 16.391], [8.93, 4.096, 19.561], [1.126, 5.566, 13.304], [0.698, 0.552, 17.323], [6.698, 0.616, 13.22], [9.896, 5.519, 18.769], [8.129, 2.708, 20.547], [5.303, 10.085, 13.142], [1.266, 0.534, 20.806], [6.071, 1.518, 17.179], [10.029, 6.619, 17.038], [5.701, 3.174, 17.046], [4.265, 10.052, 14.522], [3.188, 9.465, 19.448], [3.445, 0.463, 15.749], [10.518, 3.607, 14.441], [2.908, 5.006, 15.137], [9.122, 5.428, 12.82], [6.896, 4.806, 16.76], [9.818, 0.578, 14.1], [4.648, 0.509, 17.048], [1.89, 6.699, 14.67], [7.385, 4.46, 18.74], [5.571, 5.466, 15.678], [4.239, 2.655, 20.011], [8.245, 6.307, 16.682]]}, "run_times": ["melt and quench of 2 cells with the learned potential PET-MAD, 64 runs (170 atoms): 2,487 to 5,472 s each on 4 vCPUs (AMD EPYC, Intel Xeon).", "r²SCAN relaxation, 128 runs (170 atoms): 121 to 1,749 s each on 16 vCPUs (AMD EPYC, Intel Xeon).", "HSE06 single point, 4 runs (170 atoms): 461 to 986 s each on 16 vCPUs (AMD EPYC, Intel Xeon)."]}